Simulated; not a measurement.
{"film": "amorphous In–Ga–Zn oxide (In:Ga:Zn = 2:1:3)", "defect": "one added H", "method": "Plane-wave PAW DFT in VASP 6.6.1, with the potentials In_d, Ga_d_GW, Zn, O and H, at 450 eV, in a periodic amorphous cell of about 72 metal atoms, made self-consistent at the one k-point (¼, ¼, ¼). Each run begins with a rough one in PBEsol, which in a charged cell gives a BRMIX warning, as it starts from neutral atoms. Every run is a single point at a structure that r²SCAN relaxed in our DFT code, in a cell that a learned potential had quenched. A defect's structure is a minimum from a search about one site. It needn't be the lowest there, nor its charge the stable one. The cell has one defect for about 100 O, and a uniform background cancels any charge. Its O are matched to the perfect film's by the least movement, which also names any vacant site, and a distance from the defect is from the nearest of that site and its H. r²SCAN and LAK are meta-GGAs, and HSE06 is a screened hybrid. A shift is a core electron's binding energy, as XPS sees it, less its element's mean in the perfect cell. An initial-state shift has no hole, and is that of the depth of r²SCAN's 1s level, for the metals too. A shift with the hole comes from the cost in total energy of taking an electron from one atom's O 1s, In 3d, Ga 2p or Zn 2p shell and out of the cell, while the valence electrons relax, without spin, and the atoms and the other core electrons are held. That cost less the 1s level's depth is set against its mean over eight O, or two atoms of that metal, drawn at random from the perfect cell, and the difference is added to the initial-state shift. A defect's cell is aligned with the perfect one on the levels of the half of the atoms that lie furthest from the defect. The atoms described are any hydroxyl's O, the nearest metal to any H on metal and, where electrons are trapped, the nearby metal or pair of metals whose spheres gain most s electrons in r²SCAN. Beside an H, those must also match the metals that hold the electrons in our DFT code. If that leaves no O or no metal, the most changed one is added, which is that within 4 Å whose 1s level the defect moves most, up or down. In, Ga and Zn count as bonded to O within 2.65, 2.35 and 2.5 Å, and to H within 2.45, 2.2 and 2.25, and H to O within 1.3.", "film's_making": "The film is modelled by 7 cubic, periodic and stoichiometric cells of 162 atoms, with no surface and no hydrogen of their own. A learned potential cooled each from a melt, at 10 K/ps from 1,900 to 700 K, at no pressure. 3 more of this film's cells were dropped for beginning to crystallise. r²SCAN relaxed the cells to zero pressure, though a cube keeps a shear stress of about 1 GPa, and aged them: it put a vacancy (neutral, and +2) or a proton at each O, or a hydride beside each metal atom, relaxed, undid that and relaxed again, and kept any form that was over 0.04 eV lower with no O–O or metal–metal bond. A wider search can still find lower ones. A sputtered or ALD film isn't made so, and its structure may differ.", "known_errors": "An initial-state shift can have the wrong sign beside a defect: in our first 450 or so defects, r²SCAN's hole added 0.4 to 1.0 eV at a hydroxyl, and took 0.3 to 1.0 eV from a metal with trapped electrons, 0.2 ± 0.1 from a hydride's metal and 0.1 ± 0.2 from an O beside a vacancy. Beside a charged defect that was alone, with no free carriers, the shifts would be roughly 0.2 eV higher for each positive charge and lower for each negative one, which can be 100% of them, and that isn't added. The few drawn atoms leave the zero of the shifts with a hole unsure by about 0.04 eV, or 8% of a shift of 0.5 eV. In five defects' cells, a cutoff of 600 eV or four k-points moved r²SCAN's shifts by at most 0.01 eV, or 2% of their mean size. Between gases, such shifts were within about 5% of those of PySCF with all electrons, though each metal had only two or three gases. No larger cell was tried, and no second code has repeated a film.", "lab_check": "Against hydroxyls' measured O 1s shifts in eight crystalline hydroxides and oxyhydroxides, r²SCAN's were 14% (0.16 eV) off on average, mostly too small, which passes our bar of 25%. LAK's and HSE06's were 12% off. In amorphous InGaZnO₄, ZnGa₂O₄ and ZnAl₂O₄, seven separations of O 1s from a metal's line, less the same in that metal's own oxide, were 92% (0.23 eV) off in r²SCAN, which misses that bar, though the sources themselves scatter by 0.1 to 0.3 eV. The shifts of metal–metal bonds in GaSe and InSe had the right sign and were 33% too small, but are too few for a test. No shift at a vacancy or a hydride was checked.", "series": "XPS shifts: added H atoms in amorphous In–Ga–Zn oxide (In:Ga:Zn = 2:1:3)", "cell": {"name": "cell 4, site 109", "atoms_with_no_defect": "In24 Ga12 Zn36 O90", "side_Å": 12.63, "film's_density_g/cm³": 6.06}, "charge": "+1", "hydrogen_is": "a hydroxyl", "atoms_within_4_Å_of_the_defect_or_described_below,_by_their_numbers_in_this_cell,_xyz_in_Å": "H 162: 0.00 0.00 0.00; O 127: -0.57 -0.77 -0.20; O 82: 0.44 1.70 0.48; Zn 44: 0.56 -1.62 -1.65; Ga 30: -0.38 1.23 2.07; In 5: -2.34 0.42 -0.56; O 95: 1.69 0.22 -1.78; Zn 47: -1.62 -1.30 1.63; In 7: 2.46 1.05 0.07; O 152: 2.34 -1.27 0.57; O 109: 0.05 -0.53 2.68; O 98: -1.16 1.46 -2.08; O 151: -2.14 0.82 1.71; Ga 34: 0.33 0.86 -2.94; Zn 55: 2.00 -0.81 2.45; Zn 57: 1.78 -3.10 0.14; O 120: -0.01 -3.43 -1.09; O 113: -3.32 -1.38 0.32; O 111: -0.20 -0.87 -3.49; O 136: 2.75 1.04 2.24; O 108: -2.97 -0.66 -2.34; In 19: 0.30 3.90 0.21", "about_this_form": ["The film doesn't go back once this defect is undone, so its changes include a lasting rearrangement."], "atoms": [{"line": "O 1s of atom 127", "is": "a hydroxyl's O", "neighbours_(and_how_many_O_each_metal_has)": "Zn at 2.02 Å (5 O), In at 2.17 Å (6 O), Zn at 2.18 Å (5 O); H at 0.981 Å", "from_the_defect_Å": 0.98, "in_the_perfect_film": "Zn at 1.92 Å (4 O), Zn at 2.01 Å (5 O), In at 2.03 Å (6 O), In at 2.54 Å (5 O)", "moved_from_there_Å": 0.74, "initial-state_shift_in_r²SCAN_eV": 0.6, "of_which_the_change_from_the_perfect_film_eV": 0.94, "shift_with_the_hole_eV": {"r²SCAN": 1.34, "LAK": 1.49, "HSE06": 1.34}}, {"line": "Zn 2p of atom 47", "is": "the most changed metal within 4 Å", "neighbours": "O at 1.96, 2.11, 2.15, 2.18 and 2.18 Å; nearest metal Ga at 2.84 Å", "from_the_defect_Å": 2.64, "in_the_perfect_film": "O at 1.98, 2.01, 2.14, 2.16 and 2.20 Å; nearest metal Ga at 2.88 Å", "moved_from_there_Å": 0.18, "initial-state_shift_in_r²SCAN_eV": 0.26, "of_which_the_change_from_the_perfect_film_eV": 0.5, "shift_with_the_hole_eV": {"r²SCAN": 0.37, "LAK": 0.42, "HSE06": 0.43}}], "other_atoms_within_4_Å": {"columns": "the atom (and its neighbours), its distance from the defect in Å, its initial-state shift in r²SCAN, and the change in that from the perfect film, in eV", "rows": ["O 82 (In2Ga, was In3Ga) 1.82 -0.22 -0.37", "Zn 44 (5 O, was 4 O) 2.38 0.42 0.16", "Ga 30 (4 O) 2.44 -0.26 -0.06", "In 5 (6 O) 2.45 -0.11 0.14", "O 95 (InGa2Zn) 2.47 0.44 -0.23", "In 7 (6 O) 2.67 -0.06 -0.26", "O 152 (InZn3, was Zn4) 2.72 -0.41 -0.20", "O 109 (GaZn3) 2.73 0.12 0.11", "O 98 (In2Ga) 2.79 -0.26 0.12", "O 151 (In2GaZn) 2.86 -0.05 -0.01", "Ga 34 (4 O, was 5 O) 3.08 0.23 0.15", "Zn 55 (4 O) 3.26 -0.30 0.05", "Zn 57 (4 O, was 5 O) 3.58 0.02 0.30", "O 120 (In2Zn2) 3.59 0.15 0.38", "O 113 (In2Zn2) 3.60 -0.02 0.32", "O 111 (InGa2Zn, was InGa2) 3.61 0.54 0.51", "O 136 (In2Zn2) 3.69 -0.39 -0.14", "O 108 (In2GaZn) 3.84 0.27 0.19", "In 19 (5 O) 3.92 0.01 -0.17"]}, "initial-state_shifts_in_r²SCAN_of_the_cell's_89_O_other_than_a_hydroxyl's": {"mean_change_from_the_perfect_film_of_the_11_within_4_Å_eV": 0.06, "greatest_eV": {"here": 0.78, "at_the_same_sites_in_the_perfect_film": 0.77}, "number_over_+0.8_eV": {"here": 0, "at_the_same_sites_in_the_perfect_film": 0}}, "rough_addition_to_the_shifts_beside_the_defect_if_it_were_alone,_with_no_background_or_free_carriers,_as_a_point_charge_in_the_film's_calculated_static_permittivity_eV": 0.18, "mean_seconds_for_one_hole_on_16_vCPUs,_with_the_last_two_starting_from_r²SCAN's_orbitals": {"the start in PBEsol": 190, "r²SCAN": 326, "LAK": 406, "HSE06": 2231}, "run_times": ["r²SCAN ground state, with core levels and field gradients, in VASP, 2 runs (162 to 163 atoms): 672 to 860 s each on 16 vCPUs (AMD EPYC, Intel Xeon).", "single points with a core hole in r²SCAN, then LAK, then HSE06, in VASP, 2 runs (163 atoms): 2,626 to 3,684 s each on 16 vCPUs (AMD EPYC, Intel Xeon).", "LAK ground state, with core levels and field gradients, in VASP (163 atoms): 918 s on 16 vCPUs (AMD EPYC).", "HSE06 ground state, with core levels and field gradients, in VASP (163 atoms): 2,852 s on 16 vCPUs (AMD EPYC)."]}